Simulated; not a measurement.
{"formula": "ZrNbCo", "space_group": "Fmmm", "property": "plasma frequency and Fermi velocity", "method": {"name": "r²SCAN", "program": "The DFT code and BoltzTraP2 26.3.1", "known_error": "In our tests on 28 metals, its plasma frequencies missed the measured ones by 13% in the median and were mostly too high, most of all in the magnets Fe and FeSn, at 1.7 and 2.6 times the measured."}, "notes": ["BoltzTraP2 interpolated the bands from 2178 irreducible k-points. The sums over the Fermi surface are at 300 K, without spin–orbit coupling. The plasma frequency is Drude's, unscreened. All electrons are taken to have one mean free path λ, which isn't calculated. Correlations that make electrons heavier are left out.", "The remaining notes are on the crystal's structure and ground state.", "r²SCAN puts the magnetic metals Cr, Fe and Co too low in energy beside many of their compounds, so one that has been made can seem unstable, most of all where that element is among its competing phases."], "structure": {"cell": {"a": 5.212, "b": 8.663, "c": 8.829}, "sites": [["Zr", "8h", 0, 0.1667, 0], ["Nb", "8i", 0, 0, 0.3379], ["Co", "8f", 0.25, 0.25, 0.25]], "relaxed_in": "r²SCAN", "starting_structure": "a calculated one from the Alexandria database"}, "values": {"plasma_frequency_eV": 3.2, "rms_fermi_velocity_1e5_m_per_s": 2.64, "resistivity_times_mean_free_path_1e-16_ohm_m2": 14.0, "lowest_plasma_frequency_eV": 2.88, "highest_plasma_frequency_eV": 3.51, "resistivity_times_mean_free_path_along_best_axis_1e-16_ohm_m2": 11.8, "resistivity_times_mean_free_path_along_worst_axis_1e-16_ohm_m2": 16.2}, "ground_state": {"method": "r²SCAN", "program": "dft", "energy_above_hull_meV_per_atom": 106, "magnetic_order": "none"}, "notes_on_the_results": {"notes": ["The plasma frequency is 3.51 eV along b, 3.17 along c and 2.88 along a, with a root mean square of 3.20. On their own k-mesh, these sums have 0.93 states per eV and atom at the Fermi level.", "The resistivity times λ is 11.8 × 10⁻¹⁶ Ω m² along b, 14.6 along c and 16.2 along a, with a harmonic mean of 14.0."]}, "run_times": {"this_property": ["r²SCAN single point with band energies (6 atoms, 8×8×8 k-mesh, bands at 125 k-points): 14 s on 4 vCPUs (AMD EPYC).", "r²SCAN single point with band energies, 7 runs (6 atoms, 8×8×8 k-mesh): from 7 s (bands at 320 k-points) to 13 s (bands at 1,089 k-points) on 16 vCPUs (AMD EPYC), summing to 67 s.", "BoltzTraP2, band interpolation and Boltzmann transport, 4 runs (6 atoms, 6 bands): from 4 s (125 irreducible k-points) to 31 s (2,178 irreducible k-points) on 4 vCPUs (AMD EPYC), summing to 47 s.", "Together these used 22 vCPU-minutes."]}}